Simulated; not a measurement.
{"formula": "Ca3(BH4)3(BO3)", "space_group": "Cmc2_1", "property": "orbital make-up of the electronic states", "method": {"name": "r²SCAN, with Löwdin's projections of the states", "program": "our DFT code", "known_error": "In our tests on 61 crystals, our DFT code and VASP agreed within 0.05 eV on a centre and 1 point on a share nine times in ten, but another choice of orbitals often changes a share by 10 to 60% of itself, and typically moves a centre by 0.1 eV, or by 0.3 for an early metal's d and 0.7 for a metal's p."}, "notes": ["Our DFT code projects the states on free atoms' orbitals, made orthogonal by Löwdin's method, and our own script averages over energy, so counts and shares are approximate.", "A shell's centre is the mean energy of the middle 80% of its filled states, over all its element's atoms, and its marks are the means around their 10% and 90% points. Its count includes its share of the bonds, so a formally empty shell has one too.", "What a shell has below the lowest energy that is counted, as in the 2s bands of N, O and F, is left out, so its count can be short.", "Energies are from the valence-band top, and states are counted down to −12 eV. A shell may have gaps between its marks, so its centre is a mean and needn't be a level. Weight in a distant band can pull a mark far out, and the centre too.", "The shares of the highest filled and the lowest empty state are means over any states that are degenerate with them. Those within 0.3 eV can differ, since a flatter band nearby can outweigh that state.", "The rest of the states lies in shells that aren't named, such as most elements' outer s, or in no orbital, as between the atoms. Most metals' empty p shells aren't projected on, so their neighbours' counts and shares take in part of that weight.", "The empty d shell of Ca is projected on for the shares, and not for the counts.", "The d shell of Ca is wide enough to take in part of the neighbours' states, so its weight in the filled states can be too high.", "The remaining notes are on the crystal's structure and ground state.", "The gap in r²SCAN is typically 20 to 30% too narrow, by our tests."], "values": {"filled_shells": {"H 1s": {"electrons_per_atom": 1.0, "centre_eV": -3.17, "lower_mark_eV": -7.4, "upper_mark_eV": -1.1}, "B 2p": {"electrons_per_atom": 2.4, "centre_eV": -2.08, "lower_mark_eV": -3.7, "upper_mark_eV": -1.1}, "O 2p": {"electrons_per_atom": 5.1, "centre_eV": -2.16, "lower_mark_eV": -4.7, "upper_mark_eV": -0.5}}, "shares_within_0.3_eV_of_the_valence_band_top_percent": {"O 2p": 84, "Ca 3d": 6, "B 2p": 5, "H 1s": 4, "the rest": 1}, "shares_within_0.3_eV_of_the_conduction_band_bottom_percent": {"Ca 3d": 70, "B 2p": 15, "H 1s": 5, "O 2p": 3, "the rest": 7}, "shares_of_the_highest_filled_state_percent": {"O 2p": 90, "H 1s": 3, "B 2p": 3, "Ca 3d": 3, "the rest": 1}, "shares_of_the_lowest_empty_state_percent": {"Ca 3d": 72, "B 2p": 15, "H 1s": 5, "O 2p": 2, "the rest": 6}}, "structure": {"cell": {"a": 8.937, "b": 7.999, "c": 11.748}, "sites": [["Ca", "4a", 0, 0.0793, 0], ["Ca", "8b", 0.2318, 0.2217, 0.2684], ["H", "4a", 0, 0.3508, 0.7928], ["H", "4a", 0, 0.4105, 0.3339], ["H", "8b", 0.1088, 0.4879, 0.1932], ["H", "8b", 0.1245, 0.2405, 0.4523], ["H", "8b", 0.1623, 0.3356, 0.979], ["H", "8b", 0.1799, 0.1238, 0.5945], ["H", "8b", 0.2442, 0.3575, 0.5643], ["B", "4a", 0, -0.001, 0.7758], ["B", "4a", 0, 0.4931, 0.754], ["B", "8b", 0.2235, 0.2213, 0.5216], ["O", "4a", 0, 0.1233, 0.1932], ["O", "8b", 0.1329, 0.0485, 0.8241]], "relaxed_in": "r²SCAN", "starting_structure": "a calculated one from the Materials Project"}, "ground_state": {"method": "r²SCAN", "program": "our DFT code", "energy_above_hull_meV_per_atom": 0, "magnetic_order": "none"}, "run_times": {"this_property": ["Our DFT code, r²SCAN single point with density of states, 2 runs (44 atoms, 75 k-points, 500-point k-mesh for the density of states): 69 to 75 s each on 16 vCPUs (AMD EPYC).", "Of these, the runs added for the analysis of the shells (methods run: r²SCAN) used 20 vCPU-minutes.", "Of these, the runs added for the analysis of the band edges (methods run: r²SCAN) used 18 vCPU-minutes.", "A calculation may also rest on runs that weren't added for it."]}}